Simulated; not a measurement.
{"formula": "Lu2MgSe4", "space_group": "Fd-3m", "property": "dielectric response", "method": {"name": "r²SCAN perturbation theory for the field, and r²SCAN+rVV10 finite displacements for the vibrations, at 0 K", "program": "dft", "known_error": "In our tests against measurements, in r²SCAN, electronic permittivities of main-group and closed-shell compounds were typically 4% too high (65 crystals), and static ones under 20 were 4% off (85, mostly measured at room temperature)."}, "notes": ["The indices and the reflectance, at normal incidence, hold well below the gap and above the vibrations, and the polarisability is by Clausius and Mossotti's relation.", "Tensors have x along a and y in the plane of a and b, and a Born tensor is that of the atom at its site's listed position, with a row for each direction of the field.", "The listed frequencies are harmonic, at Γ and transverse, with each degenerate set given once. Stability away from Γ wasn't calculated.", "The remaining notes are on the crystal's structure and ground state.", "The gap in r²SCAN+rVV10 is typically 20 to 30% too narrow, by our tests."], "caution": "The crystal's structure or ground state is in some doubt; see the notes after the results.", "structure": {"origin_choice": 2, "cell": {"a": 11.406}, "sites": [["Lu", "16c", 0, 0, 0], ["Mg", "8b", 0.375, 0.375, 0.375], ["Se", "32e", 0.2447, 0.2447, 0.2447]], "relaxed_in": "r²SCAN+rVV10", "starting_structure": "a calculated one from the Materials Project"}, "values": {"static_permittivity": 11.9, "electronic_permittivity": 5.7, "ionic_permittivity": 6.23, "refractive_index": 2.39, "principal_refractive_indices": [2.387, 2.387, 2.387], "birefringence": 0.0, "reflectance_below_the_gap": 0.168, "electronic_polarisability_Å3_per_formula_unit": 27.0, "static_permittivity_tensor": [[11.9, 0, 0], [0, 11.9, 0], [0, 0, 11.9]], "electronic_permittivity_tensor": [[5.7, 0, 0], [0, 5.7, 0], [0, 0, 5.7]], "born_charges_e": [{"site": "Lu", "mean": 3.47, "tensor": [[3.47, 0.65, 0.65], [0.65, 3.47, 0.65], [0.65, 0.65, 3.47]]}, {"site": "Mg", "mean": 2.42}, {"site": "Se", "mean": -2.34, "tensor": [[-2.34, -0.08, -0.08], [-0.08, -2.34, -0.08], [-0.08, -0.08, -2.34]]}], "infrared_active_frequencies_cm-1": [73, 134, 183, 260], "permittivity_that_each_adds": [0.05, 4.74, 0.18, 1.26], "other_optical_frequencies_cm-1": [45, 71, 126, 129, 132, 142, 142, 160, 164, 208, 211, 269], "highest_polar_longitudinal_frequency_cm-1": 295}, "ground_state": {"method": "r²SCAN+rVV10", "program": "dft", "energy_above_hull_meV_per_atom": 0, "magnetic_order": "none"}, "notes_on_the_results": {"notes": ["Of the 6.23 that the ions add to the mean permittivity, 4.74 comes from the vibration at 134 cm⁻¹ (kinetic energy 57% Se and 43% Lu) and 1.26 from that at 260 cm⁻¹ (81% Mg and 19% Se). The polar vibrations' mean frequency, weighted by what each adds and taken over inverse squares, is 147 cm⁻¹.", "The lowest optical vibration's kinetic energy is 70% Lu and 30% Se, and the highest one's 78% Mg and 22% Se.", "The structure's symmetry forbids piezoelectricity.", "The remaining notes are on the crystal's structure and ground state.", "Learned potentials relaxed some other structures of this formula and put them higher, and DFT didn't calculate them, so one may still be lower."]}, "run_times": {"this_property": ["r²SCAN+rVV10 finite-difference Γ-point phonons with their ground state (14 atoms, 4×4×4 k-mesh): 32 s on 16 vCPUs (AMD EPYC).", "r²SCAN DFPT permittivity and Born charges with their ground state (14 atoms, 4×4×4 k-mesh, further k-points of its own for the field's response): 46 s on 4 vCPUs (Intel Xeon 6975P-C).", "Together these used 12 vCPU-minutes."]}}